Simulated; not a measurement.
{"series": "Loss of a proton from Ru(III) with n × pyrazole, at a net charge of +3", "what_changes": "the number of ligands, n", "about": "These values are gathered from the members' own records, and the series may have further members that aren't given here. A pair of members is compared in the methods that have both. The methods disagree on it if two put it in opposite orders, each by more than any stated margin, and it's otherwise too close to tell if one is within that margin. Signs are counted likewise. A percentage is null where the mean size is within the margin. Agreement between methods doesn't show that they're right.", "quantities": [{"quantity": "pKa, with 12 outer waters", "methods_and_checks": ["Single points in def2-TZVPD and SMD water, with any CCSD(T) in a local approximation (DLPNO) and near its basis limit, on B3LYP-D4's structures and vibrations of the lowest forms that a learned potential proposed, at 25 °C. Any CCSD(T) has ωB97M-V's outer waters. All methods share their arrangements, which scatter by about 6 kJ/mol a solute, so small differences between members may be chance. Against 183 pKa values of complexes and oxoacids that were measured, or follow from measured constants, ωB97M-V's values with 12 outer waters were 1.6 powers of ten off on average (26% of their mean size), with a mean error of −0.3. The other methods' average misses were: PBE0-D3(BJ) 2.2, r²SCAN-D4 2.6, CCSD(T) 2.1 (on 81). Between like-charged cases that differ only in the ion or the ligand, the 1548 changes were off by 55% of their measured mean size, and 90% of the 1221 of a power of ten or more had the right sign. Within one oxidation state, the 563 changes were off by 80% of their measured mean size, and 85% of the 362 of a power of ten or more had the right sign. The check of ωB97M-V, whose marks were 2 powers of ten, 50% and 85%, was missed. "], "members": [{"member": "n = 1", "note": "[Ru(C₃H₄N₂)(H₂O)₅]³⁺ ⇌ [Ru(C₃H₄N₂)(OH)(H₂O)₄]²⁺ + H⁺.", "ωB97M-V": 1.8, "PBE0-D3(BJ)": 1.6, "r²SCAN-D4": 0.3}, {"member": "n = 2", "note": "[Ru(C₃H₄N₂)₂(H₂O)₄]³⁺ ⇌ [Ru(C₃H₄N₂)₂(OH)(H₂O)₃]²⁺ + H⁺.", "ωB97M-V": 0.5, "PBE0-D3(BJ)": -0.5, "r²SCAN-D4": -1.9}], "agreement": {"margin": 0.5, "all methods": {"on_each_member's_sign": {"agree": 0, "disagree": 0, "too_close_to_tell": 2}, "on_each_pair's_order": {"agree": 1, "disagree": 0}}, "PBE0-D3(BJ) against ωB97M-V": {"on_each_member's_sign": {"agree": 1, "disagree": 0, "too_close_to_tell": 1}, "on_each_pair's_order": {"agree": 1, "disagree": 0}, "mean_difference": -0.6, "mean_absolute_difference_as_percent_of_the_mean_size": 52.2, "mean_absolute_difference_in_changes_between_members_as_percent_of_their_mean_size": 61.5}, "r²SCAN-D4 against ωB97M-V": {"on_each_member's_sign": {"agree": 0, "disagree": 0, "too_close_to_tell": 2}, "on_each_pair's_order": {"agree": 1, "disagree": 0}, "mean_difference": -1.95, "mean_absolute_difference_as_percent_of_the_mean_size": 169.6, "mean_absolute_difference_in_changes_between_members_as_percent_of_their_mean_size": 69.2}}}, {"quantity": "pKa, with no outer waters", "methods_and_checks": ["Single points in def2-TZVPD and SMD water, with any CCSD(T) in a local approximation (DLPNO) and near its basis limit, on B3LYP-D4's structures and vibrations of the lowest forms that a learned potential proposed, at 25 °C. Each species' form was chosen by ωB97M-V, allowing for outer waters, and so needn't be its lowest without them, or in another method. Against 184 pKa values of complexes and oxoacids that were measured, or follow from measured constants, ωB97M-V's values with no outer waters were 3.7 powers of ten off on average (61% of their mean size), with a mean error of −1.6. The other methods' average misses were: PBE0-D3(BJ) 3.7, r²SCAN-D4 3.6, LC-ωPBE-D3(BJ) 3.8, CCSD(T) 4.3 (on 98). Between like-charged cases that differ only in the ion or the ligand, the 1583 changes were off by 91% of their measured mean size, and 87% of the 1256 of a power of ten or more had the right sign. Within one oxidation state, the 564 changes were off by 118% of their measured mean size, and 85% of the 363 of a power of ten or more had the right sign. The check of ωB97M-V, whose marks were 2 powers of ten, 50% and 85%, was missed. "], "members": [{"member": "n = 1", "note": "[Ru(C₃H₄N₂)(H₂O)₅]³⁺ ⇌ [Ru(C₃H₄N₂)(OH)(H₂O)₄]²⁺ + H⁺.", "ωB97M-V": -6.0, "PBE0-D3(BJ)": -3.7, "r²SCAN-D4": -5.5, "LC-ωPBE-D3(BJ)": -2.8}, {"member": "n = 2", "note": "[Ru(C₃H₄N₂)₂(H₂O)₄]³⁺ ⇌ [Ru(C₃H₄N₂)₂(OH)(H₂O)₃]²⁺ + H⁺.", "ωB97M-V": -6.7, "PBE0-D3(BJ)": -4.4, "r²SCAN-D4": -6.2, "LC-ωPBE-D3(BJ)": -4.0}], "agreement": {"margin": 0.5, "all methods": {"on_each_member's_sign": {"agree": 2, "disagree": 0}, "on_each_pair's_order": {"agree": 1, "disagree": 0}}, "PBE0-D3(BJ) against ωB97M-V": {"on_each_member's_sign": {"agree": 2, "disagree": 0}, "on_each_pair's_order": {"agree": 1, "disagree": 0}, "mean_difference": 2.3, "mean_absolute_difference_as_percent_of_the_mean_size": 36.2, "mean_absolute_difference_in_changes_between_members_as_percent_of_their_mean_size": 0.0}, "r²SCAN-D4 against ωB97M-V": {"on_each_member's_sign": {"agree": 2, "disagree": 0}, "on_each_pair's_order": {"agree": 1, "disagree": 0}, "mean_difference": 0.5, "mean_absolute_difference_as_percent_of_the_mean_size": 7.9, "mean_absolute_difference_in_changes_between_members_as_percent_of_their_mean_size": 0.0}, "LC-ωPBE-D3(BJ) against ωB97M-V": {"on_each_member's_sign": {"agree": 2, "disagree": 0}, "on_each_pair's_order": {"agree": 1, "disagree": 0}, "mean_difference": 2.95, "mean_absolute_difference_as_percent_of_the_mean_size": 46.5, "mean_absolute_difference_in_changes_between_members_as_percent_of_their_mean_size": 71.4}}}]}